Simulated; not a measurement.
{"material": "amorphous Al₀.₈Lu₀.₂O₁.₅ on 4H-SiC", "family": "amorphous insulators on GaN and silicon carbide", "design": {"channel": "4H-SiC", "host": "Al", "guest": "Lu", "share": 0.2, "nitrogen": 0}, "what": "one periodic stack of amorphous Al₀.₈Lu₀.₂O₁.₅ and 4H-SiC(0001), with two interfaces", "formula": "Al35Lu9C120H24O78Si120", "method": "Quenched from the melt with the learned potential PET-MAD, and partly relaxed in r²SCAN with the channel's inner planes held. The barriers use this stack's line-up, HSE06 edges for the channel, and dielectric-dependent PBE0 edges for the vibrating glass. The channel is two mirrored halves, whose backs are capped with hydrogen and face each other across a gap.", "check_against_measurements": {"summary": "Barriers for holes were compared with 18 photoemission values from three groups, mostly of simple oxides on GaN. A change of insulator within one group's values was 0.63 eV off, against 1.03 eV for predicting no change, but among the metal oxides alone it was hardly better than predicting no change. Barriers for electrons failed the same check (1.6 eV off, no better than no change), and oxynitrides, the interface's own dipole and the other properties are unchecked.", "properties": {"barrier for holes": {"bar": "missed, with an error in a change of 0.63 eV, where 0.5 was allowed and predicting no change gives 1.03", "least_change_taken_as_resolved": "0.65 eV"}}, "failed": {"barrier for electrons": "an error in a change of 1.63 eV, against a bar of 0.50 and 1.60 for predicting no change"}}, "known_limit": "Against 12 measured cases on GaN and SiC, ten of this method's conduction edges were within about 0.8 eV, as often high as low. MgO's was about 3 eV too low, and that of an oxide of Al and Ti 1.5 eV too high. So a change in the barrier for electrons between insulators was no better than predicting none.", "caveats": ["By our own rule, a cell is partly crystallised if its cations' strongest Bragg peak is over half a perfect crystal's. Glassy ones have 0.15 to 0.4 of it, and some lie between.", "The hybrid's gaps of these glasses can miss those of real films by about 2 eV either way. Silica's is 9.9 eV against a measured 8.9 (Afanas'ev and Stesmans, 2000), and MgO's barriers on GaN are 2.3 eV for holes and 0.1 for electrons, against a measured 1.2 and 2.8 (Supardan and colleagues, 2019)."], "against_photoemission": "This very pair wasn't compared. In the check's Al₂O₃ on 4H-SiC, the insulator's conduction edge over the channel's valence edge is 0.82 eV below one group's measured value, and the barrier for holes is 0.71 eV above one group's measured value. This design may miss by another amount.", "quench_ps": 13.8, "partly_crystallised": false, "strongest_bragg_peak_of_the_cations": 0.23, "barriers_ev": {"electrons": 0.757, "holes": 3.003}, "r2scan_gap_at_one_k_point_ev": 3.07, "largest_force_left_ev_angstrom": 0.11, "structure_from_learned_potential": {"lattice_angstrom": [[9.228, 5.328, 0.0], [-9.228, 5.328, 0.0], [0.0, 0.0, 44.64]], "sites_fractional": [["Si", 0.9966, 0.503, 0.615], ["Si", 0.1726, 0.8386, 0.6147], ["Si", 0.002, 0.0088, 0.6164], ["Si", 0.1679, 0.3352, 0.6155], ["Si", 0.3368, 0.6691, 0.6142], ["Si", 0.333, 0.1719, 0.611], ["Si", 0.4986, 0.5003, 0.6117], ["Si", 0.6666, 0.8352, 0.6163], ["Si", 0.4997, 0.0064, 0.6135], ["Si", 0.6635, 0.338, 0.6129], ["Si", 0.8325, 0.6712, 0.6146], ["Si", 0.8294, 0.1696, 0.6146], ["C", 0.1675, 0.6688, 0.601], ["C", 0.3333, 0.0037, 0.599], ["C", 0.1655, 0.1694, 0.5995], ["C", 0.3322, 0.5021, 0.5996], ["C", 0.5018, 0.838, 0.601], ["C", 0.4994, 0.3358, 0.598], ["C", 0.6658, 0.6705, 0.5999], ["C", 0.8326, 0.0022, 0.6015], ["C", 0.6661, 0.1715, 0.5995], ["C", 0.832, 0.5033, 0.6], ["C", 0.0033, 0.8396, 0.602], ["C", 0.9993, 0.336, 0.6015], ["Si", 0.1666, 0.6669, 0.558], ["Si", 0.333, 0.0001, 0.557], ["Si", 0.1657, 0.1668, 0.5574], ["Si", 0.3326, 0.5002, 0.5575], ["Si", 0.5007, 0.8341, 0.558], ["Si", 0.5001, 0.3337, 0.5564], ["Si", 0.6667, 0.6679, 0.5577], ["Si", 0.8331, 0.0, 0.5584], ["Si", 0.6668, 0.1675, 0.5574], ["Si", 0.8332, 0.5005, 0.5577], ["Si", 0.0008, 0.8349, 0.5585], ["Si", 0.9999, 0.3338, 0.5583], ["C", 0.1667, 0.5, 0.5435], ["C", 0.3333, 0.8333, 0.5435], ["C", 0.1667, 1.0, 0.5435], ["C", 0.3333, 0.3333, 0.5435], ["C", 0.5, 0.6667, 0.5435], ["C", 0.5, 0.1667, 0.5435], ["C", 0.6667, 0.5, 0.5435], ["C", 0.8333, 0.8333, 0.5435], ["C", 0.6667, 1.0, 0.5435], ["C", 0.8333, 0.3333, 0.5435], ["C", 0.0, 0.6667, 0.5435], ["C", 0.0, 0.1667, 0.5435], ["Si", 0.1667, 0.5, 0.5011], ["Si", 0.3333, 0.8333, 0.5011], ["Si", 0.1667, 1.0, 0.5011], ["Si", 0.3333, 0.3333, 0.5011], ["Si", 0.5, 0.6667, 0.5011], ["Si", 0.5, 0.1667, 0.5011], ["Si", 0.6667, 0.5, 0.5011], ["Si", 0.8333, 0.8333, 0.5011], ["Si", 0.6667, 1.0, 0.5011], ["Si", 0.8333, 0.3333, 0.5011], ["Si", 0.0, 0.6667, 0.5011], ["Si", 0.0, 0.1667, 0.5011], ["C", 0.1667, 0.6667, 0.487], ["C", 0.3333, 0.0, 0.487], ["C", 0.1667, 0.1667, 0.487], ["C", 0.3333, 0.5, 0.487], ["C", 0.5, 0.8333, 0.487], ["C", 0.5, 0.3333, 0.487], ["C", 0.6667, 0.6667, 0.487], ["C", 0.8333, 0.0, 0.487], ["C", 0.6667, 0.1667, 0.487], ["C", 0.8333, 0.5, 0.487], ["C", 0.0, 0.8333, 0.487], ["C", 0.0, 0.3333, 0.487], ["Si", 0.1667, 0.6667, 0.4447], ["Si", 0.3333, 0.0, 0.4447], ["Si", 0.1667, 0.1667, 0.4447], ["Si", 0.3333, 0.5, 0.4447], ["Si", 0.5, 0.8333, 0.4447], ["Si", 0.5, 0.3333, 0.4447], ["Si", 0.6667, 0.6667, 0.4447], ["Si", 0.8333, 0.0, 0.4447], ["Si", 0.6667, 0.1667, 0.4447], ["Si", 0.8333, 0.5, 0.4447], ["Si", 0.0, 0.8333, 0.4447], ["Si", 0.0, 0.3333, 0.4447], ["C", 1.0, 0.5, 0.4307], ["C", 0.1667, 0.8333, 0.4307], ["C", 0.0, 0.0, 0.4307], ["C", 0.1667, 0.3333, 0.4307], ["C", 0.3333, 0.6667, 0.4307], ["C", 0.3333, 0.1667, 0.4307], ["C", 0.5, 0.5, 0.4307], ["C", 0.6667, 0.8333, 0.4307], ["C", 0.5, 1.0, 0.4307], ["C", 0.6667, 0.3333, 0.4307], ["C", 0.8333, 0.6667, 0.4307], ["C", 0.8333, 0.1667, 0.4307], ["Si", 1.0, 0.5, 0.3883], ["Si", 0.1667, 0.8333, 0.3883], ["Si", 0.0, 0.0, 0.3883], ["Si", 0.1667, 0.3333, 0.3883], ["Si", 0.3333, 0.6667, 0.3883], ["Si", 0.3333, 0.1667, 0.3883], ["Si", 0.5, 0.5, 0.3883], ["Si", 0.6667, 0.8333, 0.3883], ["Si", 0.5, 1.0, 0.3883], ["Si", 0.6667, 0.3333, 0.3883], ["Si", 0.8333, 0.6667, 0.3883], ["Si", 0.8333, 0.1667, 0.3883], ["C", 0.1667, 0.6667, 0.3741], ["C", 0.3333, 0.0, 0.3741], ["C", 0.1667, 0.1667, 0.3741], ["C", 0.3333, 0.5, 0.3741], ["C", 0.5, 0.8333, 0.3741], ["C", 0.5, 0.3333, 0.3741], ["C", 0.6667, 0.6667, 0.3741], ["C", 0.8333, 0.0, 0.3741], ["C", 0.6667, 0.1667, 0.3741], ["C", 0.8333, 0.5, 0.3741], ["C", 0.0, 0.8333, 0.3741], ["C", 0.0, 0.3333, 0.3741], ["H", 0.1667, 0.6667, 0.3502], ["H", 0.3333, 0.0, 0.3502], ["H", 0.1667, 0.1667, 0.3502], ["H", 0.3333, 0.5, 0.3502], ["H", 0.5, 0.8333, 0.3502], ["H", 0.5, 0.3333, 0.3502], ["H", 0.6667, 0.6667, 0.3502], ["H", 0.8333, 0.0, 0.3502], ["H", 0.6667, 0.1667, 0.3502], ["H", 0.8333, 0.5, 0.3502], ["H", 0.0, 0.8333, 0.3502], ["H", 0.0, 0.3333, 0.3502], ["Si", 0.0044, 0.5012, 0.0013], ["Si", 0.1714, 0.8372, 0.9989], ["Si", 0.9954, 0.9991, 0.9982], ["Si", 0.1669, 0.3334, 0.9998], ["Si", 0.3301, 0.6654, 0.0005], ["Si", 0.3364, 0.1698, 0.9985], ["Si", 0.5032, 0.5038, 0.9986], ["Si", 0.6668, 0.8342, 0.0], ["Si", 0.4986, 0.9994, 0.0013], ["Si", 0.671, 0.3363, 0.0017], ["Si", 0.835, 0.6649, 0.9985], ["Si", 0.8373, 0.1668, 0.0011], ["C", 0.1672, 0.6691, 0.0148], ["C", 0.3345, 0.0032, 0.0142], ["C", 0.1659, 0.1657, 0.0124], ["C", 0.3339, 0.4998, 0.0133], ["C", 0.4984, 0.8317, 0.0139], ["C", 0.5028, 0.3363, 0.0133], ["C", 0.6699, 0.668, 0.0134], ["C", 0.833, 1.0, 0.0147], ["C", 0.6684, 0.167, 0.0143], ["C", 0.8367, 0.5017, 0.0145], ["C", 0.0009, 0.8343, 0.0119], ["C", 0.0021, 0.3337, 0.0147], ["Si", 0.1668, 0.6674, 0.0566], ["Si", 0.3332, 0.0006, 0.0563], ["Si", 0.1663, 0.1661, 0.0556], ["Si", 0.3335, 0.4999, 0.0561], ["Si", 0.4995, 0.8327, 0.0564], ["Si", 0.5003, 0.3339, 0.0561], ["Si", 0.6675, 0.6668, 0.0559], ["Si", 0.8335, 0.9999, 0.0566], ["Si", 0.6669, 0.1666, 0.0567], ["Si", 0.8339, 0.5007, 0.0567], ["Si", 1.0, 0.8336, 0.0554], ["Si", 0.0005, 0.3333, 0.0568], ["C", 0.1667, 0.5, 0.0704], ["C", 0.3333, 0.8333, 0.0704], ["C", 0.1667, 1.0, 0.0704], ["C", 0.3333, 0.3333, 0.0704], ["C", 0.5, 0.6667, 0.0704], ["C", 0.5, 0.1667, 0.0704], ["C", 0.6667, 0.5, 0.0704], ["C", 0.8333, 0.8333, 0.0704], ["C", 0.6667, 1.0, 0.0704], ["C", 0.8333, 0.3333, 0.0704], ["C", 0.0, 0.6667, 0.0704], ["C", 0.0, 0.1667, 0.0704], ["Si", 0.1667, 0.5, 0.1128], ["Si", 0.3333, 0.8333, 0.1128], ["Si", 0.1667, 1.0, 0.1128], ["Si", 0.3333, 0.3333, 0.1128], ["Si", 0.5, 0.6667, 0.1128], ["Si", 0.5, 0.1667, 0.1128], ["Si", 0.6667, 0.5, 0.1128], ["Si", 0.8333, 0.8333, 0.1128], ["Si", 0.6667, 1.0, 0.1128], ["Si", 0.8333, 0.3333, 0.1128], ["Si", 0.0, 0.6667, 0.1128], ["Si", 0.0, 0.1667, 0.1128], ["C", 0.1667, 0.6667, 0.1269], ["C", 0.3333, 0.0, 0.1269], ["C", 0.1667, 0.1667, 0.1269], ["C", 0.3333, 0.5, 0.1269], ["C", 0.5, 0.8333, 0.1269], ["C", 0.5, 0.3333, 0.1269], ["C", 0.6667, 0.6667, 0.1269], ["C", 0.8333, 0.0, 0.1269], ["C", 0.6667, 0.1667, 0.1269], ["C", 0.8333, 0.5, 0.1269], ["C", 0.0, 0.8333, 0.1269], ["C", 0.0, 0.3333, 0.1269], ["Si", 0.1667, 0.6667, 0.1692], ["Si", 0.3333, 0.0, 0.1692], ["Si", 0.1667, 0.1667, 0.1692], ["Si", 0.3333, 0.5, 0.1692], ["Si", 0.5, 0.8333, 0.1692], ["Si", 0.5, 0.3333, 0.1692], ["Si", 0.6667, 0.6667, 0.1692], ["Si", 0.8333, 0.0, 0.1692], ["Si", 0.6667, 0.1667, 0.1692], ["Si", 0.8333, 0.5, 0.1692], ["Si", 0.0, 0.8333, 0.1692], ["Si", 0.0, 0.3333, 0.1692], ["C", 1.0, 0.5, 0.1832], ["C", 0.1667, 0.8333, 0.1832], ["C", 0.0, 0.0, 0.1832], ["C", 0.1667, 0.3333, 0.1832], ["C", 0.3333, 0.6667, 0.1832], ["C", 0.3333, 0.1667, 0.1832], ["C", 0.5, 0.5, 0.1832], ["C", 0.6667, 0.8333, 0.1832], ["C", 0.5, 1.0, 0.1832], ["C", 0.6667, 0.3333, 0.1832], ["C", 0.8333, 0.6667, 0.1832], ["C", 0.8333, 0.1667, 0.1832], ["Si", 1.0, 0.5, 0.2256], ["Si", 0.1667, 0.8333, 0.2256], ["Si", 0.0, 0.0, 0.2256], ["Si", 0.1667, 0.3333, 0.2256], ["Si", 0.3333, 0.6667, 0.2256], ["Si", 0.3333, 0.1667, 0.2256], ["Si", 0.5, 0.5, 0.2256], ["Si", 0.6667, 0.8333, 0.2256], ["Si", 0.5, 1.0, 0.2256], ["Si", 0.6667, 0.3333, 0.2256], ["Si", 0.8333, 0.6667, 0.2256], ["Si", 0.8333, 0.1667, 0.2256], ["C", 0.1667, 0.6667, 0.2397], ["C", 0.3333, 0.0, 0.2397], ["C", 0.1667, 0.1667, 0.2397], ["C", 0.3333, 0.5, 0.2397], ["C", 0.5, 0.8333, 0.2397], ["C", 0.5, 0.3333, 0.2397], ["C", 0.6667, 0.6667, 0.2397], ["C", 0.8333, 0.0, 0.2397], ["C", 0.6667, 0.1667, 0.2397], ["C", 0.8333, 0.5, 0.2397], ["C", 0.0, 0.8333, 0.2397], ["C", 0.0, 0.3333, 0.2397], ["H", 0.1667, 0.6667, 0.2637], ["H", 0.3333, 0.0, 0.2637], ["H", 0.1667, 0.1667, 0.2637], ["H", 0.3333, 0.5, 0.2637], ["H", 0.5, 0.8333, 0.2637], ["H", 0.5, 0.3333, 0.2637], ["H", 0.6667, 0.6667, 0.2637], ["H", 0.8333, 0.0, 0.2637], ["H", 0.6667, 0.1667, 0.2637], ["H", 0.8333, 0.5, 0.2637], ["H", 0.0, 0.8333, 0.2637], ["H", 0.0, 0.3333, 0.2637], ["O", 0.2094, 0.8526, 0.6517], ["Lu", 0.1664, 0.6502, 0.6777], ["O", 0.1576, 0.1593, 0.9137], ["O", 0.6591, 0.0445, 0.8061], ["O", 0.8336, 0.1679, 0.9636], ["O", 0.924, 0.3809, 0.8584], ["Al", 0.737, 0.7745, 0.7426], ["O", 0.4709, 0.3777, 0.9085], ["O", 0.6866, 0.0899, 0.8672], ["O", 0.9703, 0.0006, 0.9616], ["Al", 0.3576, 0.1964, 0.8076], ["O", 0.3885, 0.9552, 0.8588], ["Al", 0.8254, 0.4711, 0.8384], ["O", 0.4927, 0.1646, 0.6928], ["O", 0.3896, 0.712, 0.7932], ["Al", 0.1279, 0.3723, 0.7255], ["Al", 0.6628, 0.1838, 0.6728], ["O", 0.6639, 0.8284, 0.6538], ["Al", 0.3402, 0.6777, 0.8896], ["Al", 0.5169, 0.0216, 0.8911], ["Al", 0.336, 0.2044, 0.9249], ["O", 0.4954, 0.029, 0.65], ["O", 0.554, 0.5406, 0.8578], ["O", 0.0429, 0.203, 0.7048], ["O", 0.7347, 0.4516, 0.7484], ["O", 0.9915, 0.5149, 0.6517], ["O", 0.177, 0.326, 0.6513], ["O", 0.9637, 0.641, 0.8601], ["O", 0.1879, 0.0208, 0.6934], ["Al", 0.0504, 0.8746, 0.7135], ["O", 0.7744, 0.5832, 0.8161], ["O", 0.1942, 0.845, 0.9628], ["O", 0.6454, 0.334, 0.6503], ["O", 0.1666, 0.6499, 0.916], ["Lu", 0.4509, 0.906, 0.8183], ["O", 0.4258, 0.8527, 0.9107], ["Al", 0.3037, 0.0528, 0.8678], ["Al", 0.3136, 0.0007, 0.7592], ["Al", 0.0191, 0.1865, 0.9359], ["O", 0.8681, 0.8449, 0.7134], ["O", 0.3458, 0.1808, 0.9626], ["O", 0.66, 0.6313, 0.7707], ["Al", 0.2989, 0.7975, 0.941], ["O", 0.214, 0.401, 0.8234], ["Al", 0.8237, 0.3576, 0.735], ["O", 0.6537, 0.0504, 0.7008], ["O", 0.8544, 0.8944, 0.7722], ["O", 0.3778, 0.2209, 0.8477], ["Al", 0.9746, 0.8084, 0.8521], ["Al", 0.7817, 0.7451, 0.8011], ["O", 0.7083, 0.1861, 0.7523], ["Al", 0.5043, 0.5489, 0.9253], ["Lu", 0.44, 0.5794, 0.8209], ["Al", 0.1322, 0.2927, 0.7911], ["O", 0.0053, 0.4982, 0.9642], ["O", 0.8823, 0.028, 0.913], ["Al", 0.7689, 0.2805, 0.8848], ["O", 0.3362, 0.3153, 0.6976], ["Al", 0.0293, 0.5503, 0.8866], ["O", 0.0006, 0.4062, 0.7427], ["O", 0.5993, 0.4959, 0.6994], ["Al", 0.4866, 0.3392, 0.673], ["Lu", 0.8185, 0.5511, 0.6863], ["O", 0.6772, 0.7869, 0.8256], ["Al", 0.6503, 0.7299, 0.8684], ["Al", 0.7898, 0.8716, 0.9357], ["Al", 0.6879, 0.4582, 0.7858], ["Lu", 0.3809, 0.7076, 0.7462], ["Al", 0.0402, 0.9665, 0.7824], ["O", 0.0439, 0.3438, 0.9134], ["O", 0.1734, 0.1454, 0.7944], ["O", 0.5085, 0.0077, 0.9645], ["Lu", 0.8082, 0.0354, 0.8372], ["O", 0.6526, 0.1699, 0.9142], ["O", 0.4928, 0.4817, 0.6481], ["O", 0.5734, 0.7444, 0.7254], ["O", 0.8265, 0.672, 0.6503], ["Lu", 0.8287, 0.0189, 0.6844], ["O", 0.942, 0.2082, 0.7982], ["Al", 0.0931, 0.3667, 0.856], ["O", 0.5061, 0.5106, 0.9627], ["O", 0.9772, 0.8513, 0.814], ["O", 0.347, 0.6669, 0.6513], ["O", 0.7717, 0.3588, 0.8041], ["O", 0.1251, 0.9264, 0.7526], ["O", 0.2595, 0.5584, 0.71], ["O", 0.8025, 0.1623, 0.6512], ["O", 0.2375, 0.3773, 0.7577], ["O", 0.3998, 0.9159, 0.741], ["O", 0.3861, 0.0976, 0.9027], ["O", 0.185, 0.5554, 0.8669], ["Lu", 0.5001, 0.6363, 0.6799], ["O", 0.0074, 0.0368, 0.6532], ["Al", 0.5208, 0.3723, 0.8704], ["O", 0.308, 0.6591, 0.9636], ["Al", 0.0198, 0.0511, 0.886], ["O", 0.3466, 0.5523, 0.9153], ["O", 0.4788, 0.7365, 0.8608], ["O", 0.1169, 0.9629, 0.8694], ["O", 0.3399, 0.1795, 0.6487], ["O", 0.3444, 0.0238, 0.7988], ["Al", 0.8528, 0.4962, 0.9467], ["Al", 0.7781, 0.2077, 0.7886], ["Al", 0.6694, 0.1598, 0.9517], ["O", 0.1527, 0.3354, 0.9626], ["O", 0.7844, 0.3398, 0.6971], ["O", 0.6765, 0.3596, 0.8637], ["O", 0.667, 0.8363, 0.9638], ["O", 0.0179, 0.1741, 0.8592], ["O", 0.0336, 0.7055, 0.7051], ["Al", 0.1718, 0.4905, 0.9374], ["O", 0.4895, 0.3668, 0.7928], ["O", 0.6612, 0.715, 0.9103], ["Lu", 0.4623, 0.3747, 0.7387], ["O", 0.8351, 0.6416, 0.9616], ["Al", 0.3348, 0.0304, 0.6697], ["Al", 0.5522, 0.0962, 0.727], ["Al", 0.1665, 0.1897, 0.6779], ["O", 0.864, 0.4581, 0.9091], ["O", 0.8522, 0.8638, 0.8675], ["O", 0.6967, 0.3354, 0.964], ["O", 0.4405, 0.1718, 0.7472]]}, "structure_after_r2scan": {"lattice_angstrom": [[9.228, 5.328, 0.0], [-9.228, 5.328, 0.0], [0.0, 0.0, 44.64]], "sites_fractional": [["Si", 0.9957, 0.4997, 0.6147], ["Si", 0.1711, 0.8351, 0.6147], ["Si", 0.0008, 0.0061, 0.6162], ["Si", 0.1666, 0.3319, 0.6157], ["Si", 0.3364, 0.6662, 0.6147], ["Si", 0.3315, 0.1683, 0.6108], ["Si", 0.4973, 0.4974, 0.6112], ["Si", 0.6661, 0.8324, 0.6157], ["Si", 0.4979, 0.003, 0.6131], ["Si", 0.6623, 0.3341, 0.6126], ["Si", 0.8311, 0.6684, 0.6144], ["Si", 0.8273, 0.1655, 0.6146], ["C", 0.167, 0.6659, 0.6012], ["C", 0.3317, 0.0006, 0.5988], ["C", 0.1647, 0.167, 0.5994], ["C", 0.331, 0.4996, 0.5997], ["C", 0.5006, 0.8353, 0.6011], ["C", 0.4982, 0.3327, 0.5979], ["C", 0.6647, 0.6676, 0.5997], ["C", 0.8319, 0.9999, 0.6012], ["C", 0.6649, 0.1685, 0.5993], ["C", 0.831, 0.5006, 0.6], ["C", 0.0021, 0.8368, 0.6021], ["C", 0.998, 0.3328, 0.6017], ["Si", 0.1668, 0.6663, 0.5581], ["Si", 0.3326, 0.9996, 0.557], ["Si", 0.1656, 0.1664, 0.5575], ["Si", 0.3323, 0.4998, 0.5576], ["Si", 0.5004, 0.8335, 0.5581], ["Si", 0.4999, 0.3332, 0.5564], ["Si", 0.6664, 0.6674, 0.5576], ["Si", 0.833, 0.9996, 0.5583], ["Si", 0.6666, 0.1671, 0.5573], ["Si", 0.8329, 0.4998, 0.5577], ["Si", 0.0008, 0.8345, 0.5585], ["Si", 0.9997, 0.3331, 0.5584], ["C", 0.1667, 0.5, 0.5435], ["C", 0.3333, 0.8333, 0.5435], ["C", 0.1667, 1.0, 0.5435], ["C", 0.3333, 0.3333, 0.5435], ["C", 0.5, 0.6667, 0.5435], ["C", 0.5, 0.1667, 0.5435], ["C", 0.6667, 0.5, 0.5435], ["C", 0.8333, 0.8333, 0.5435], ["C", 0.6667, 1.0, 0.5435], ["C", 0.8333, 0.3333, 0.5435], ["C", 0.0, 0.6667, 0.5435], ["C", 0.0, 0.1667, 0.5435], ["Si", 0.1667, 0.5, 0.5011], ["Si", 0.3333, 0.8333, 0.5011], ["Si", 0.1667, 1.0, 0.5011], ["Si", 0.3333, 0.3333, 0.5011], ["Si", 0.5, 0.6667, 0.5011], ["Si", 0.5, 0.1667, 0.5011], ["Si", 0.6667, 0.5, 0.5011], ["Si", 0.8333, 0.8333, 0.5011], ["Si", 0.6667, 1.0, 0.5011], ["Si", 0.8333, 0.3333, 0.5011], ["Si", 0.0, 0.6667, 0.5011], ["Si", 0.0, 0.1667, 0.5011], ["C", 0.1667, 0.6667, 0.487], ["C", 0.3333, 0.0, 0.487], ["C", 0.1667, 0.1667, 0.487], ["C", 0.3333, 0.5, 0.487], ["C", 0.5, 0.8333, 0.487], ["C", 0.5, 0.3333, 0.487], ["C", 0.6667, 0.6667, 0.487], ["C", 0.8333, 0.0, 0.487], ["C", 0.6667, 0.1667, 0.487], ["C", 0.8333, 0.5, 0.487], ["C", 0.0, 0.8333, 0.487], ["C", 0.0, 0.3333, 0.487], ["Si", 0.1667, 0.6667, 0.4447], ["Si", 0.3333, 0.0, 0.4447], ["Si", 0.1667, 0.1667, 0.4447], ["Si", 0.3333, 0.5, 0.4447], ["Si", 0.5, 0.8333, 0.4447], ["Si", 0.5, 0.3333, 0.4447], ["Si", 0.6667, 0.6667, 0.4447], ["Si", 0.8333, 0.0, 0.4447], ["Si", 0.6667, 0.1667, 0.4447], ["Si", 0.8333, 0.5, 0.4447], ["Si", 0.0, 0.8333, 0.4447], ["Si", 0.0, 0.3333, 0.4447], ["C", 1.0, 0.5, 0.4307], ["C", 0.1667, 0.8333, 0.4307], ["C", 0.0, 0.0, 0.4307], ["C", 0.1667, 0.3333, 0.4307], ["C", 0.3333, 0.6667, 0.4307], ["C", 0.3333, 0.1667, 0.4307], ["C", 0.5, 0.5, 0.4307], ["C", 0.6667, 0.8333, 0.4307], ["C", 0.5, 1.0, 0.4307], ["C", 0.6667, 0.3333, 0.4307], ["C", 0.8333, 0.6667, 0.4307], ["C", 0.8333, 0.1667, 0.4307], ["Si", 1.0, 0.5, 0.3883], ["Si", 0.1667, 0.8333, 0.3883], ["Si", 0.0, 0.0, 0.3883], ["Si", 0.1667, 0.3333, 0.3883], ["Si", 0.3333, 0.6667, 0.3883], ["Si", 0.3333, 0.1667, 0.3883], ["Si", 0.5, 0.5, 0.3883], ["Si", 0.6667, 0.8333, 0.3883], ["Si", 0.5, 1.0, 0.3883], ["Si", 0.6667, 0.3333, 0.3883], ["Si", 0.8333, 0.6667, 0.3883], ["Si", 0.8333, 0.1667, 0.3883], ["C", 0.1667, 0.6667, 0.3741], ["C", 0.3333, 0.0, 0.3741], ["C", 0.1667, 0.1667, 0.3741], ["C", 0.3333, 0.5, 0.3741], ["C", 0.5, 0.8333, 0.3741], ["C", 0.5, 0.3333, 0.3741], ["C", 0.6667, 0.6667, 0.3741], ["C", 0.8333, 0.0, 0.3741], ["C", 0.6667, 0.1667, 0.3741], ["C", 0.8333, 0.5, 0.3741], ["C", 0.0, 0.8333, 0.3741], ["C", 0.0, 0.3333, 0.3741], ["H", 0.1667, 0.6667, 0.3502], ["H", 0.3333, 0.0, 0.3502], ["H", 0.1667, 0.1667, 0.3502], ["H", 0.3333, 0.5, 0.3502], ["H", 0.5, 0.8333, 0.3502], ["H", 0.5, 0.3333, 0.3502], ["H", 0.6667, 0.6667, 0.3502], ["H", 0.8333, 0.0, 0.3502], ["H", 0.6667, 0.1667, 0.3502], ["H", 0.8333, 0.5, 0.3502], ["H", 0.0, 0.8333, 0.3502], ["H", 0.0, 0.3333, 0.3502], ["Si", 0.0042, 0.4983, 0.001], ["Si", 0.1697, 0.8347, 0.999], ["Si", 0.0006, 0.0028, 0.9994], ["Si", 0.1659, 0.3303, 0.9996], ["Si", 0.3296, 0.6627, 0.0005], ["Si", 0.3354, 0.167, 0.9986], ["Si", 0.5022, 0.5001, 0.9985], ["Si", 0.6677, 0.8317, 0.0], ["Si", 0.4977, 0.9969, 0.0014], ["Si", 0.6701, 0.334, 0.0016], ["Si", 0.8352, 0.664, 0.9982], ["Si", 0.8363, 0.1639, 0.0007], ["C", 0.1664, 0.6666, 0.0146], ["C", 0.3335, 0.0006, 0.0141], ["C", 0.1693, 0.1671, 0.0136], ["C", 0.3335, 0.4977, 0.013], ["C", 0.4987, 0.8297, 0.0137], ["C", 0.5024, 0.3337, 0.0132], ["C", 0.6691, 0.6652, 0.0132], ["C", 0.8329, 0.9982, 0.0147], ["C", 0.668, 0.1652, 0.0142], ["C", 0.8368, 0.5001, 0.0141], ["C", 0.0007, 0.8333, 0.012], ["C", 0.0014, 0.3313, 0.0144], ["Si", 0.1664, 0.6668, 0.0565], ["Si", 0.3328, 0.0002, 0.0563], ["Si", 0.1673, 0.1669, 0.056], ["Si", 0.3332, 0.4993, 0.0559], ["Si", 0.4994, 0.8322, 0.0563], ["Si", 0.5002, 0.3334, 0.056], ["Si", 0.6675, 0.6663, 0.0558], ["Si", 0.8332, 0.9996, 0.0565], ["Si", 0.6668, 0.1663, 0.0567], ["Si", 0.8341, 0.5005, 0.0565], ["Si", 0.9999, 0.8332, 0.0554], ["Si", 0.0003, 0.3327, 0.0566], ["C", 0.1667, 0.5, 0.0704], ["C", 0.3333, 0.8333, 0.0704], ["C", 0.1667, 1.0, 0.0704], ["C", 0.3333, 0.3333, 0.0704], ["C", 0.5, 0.6667, 0.0704], ["C", 0.5, 0.1667, 0.0704], ["C", 0.6667, 0.5, 0.0704], ["C", 0.8333, 0.8333, 0.0704], ["C", 0.6667, 1.0, 0.0704], ["C", 0.8333, 0.3333, 0.0704], ["C", 0.0, 0.6667, 0.0704], ["C", 0.0, 0.1667, 0.0704], ["Si", 0.1667, 0.5, 0.1128], ["Si", 0.3333, 0.8333, 0.1128], ["Si", 0.1667, 1.0, 0.1128], ["Si", 0.3333, 0.3333, 0.1128], ["Si", 0.5, 0.6667, 0.1128], ["Si", 0.5, 0.1667, 0.1128], ["Si", 0.6667, 0.5, 0.1128], ["Si", 0.8333, 0.8333, 0.1128], ["Si", 0.6667, 1.0, 0.1128], ["Si", 0.8333, 0.3333, 0.1128], ["Si", 0.0, 0.6667, 0.1128], ["Si", 0.0, 0.1667, 0.1128], ["C", 0.1667, 0.6667, 0.1269], ["C", 0.3333, 0.0, 0.1269], ["C", 0.1667, 0.1667, 0.1269], ["C", 0.3333, 0.5, 0.1269], ["C", 0.5, 0.8333, 0.1269], ["C", 0.5, 0.3333, 0.1269], ["C", 0.6667, 0.6667, 0.1269], ["C", 0.8333, 0.0, 0.1269], ["C", 0.6667, 0.1667, 0.1269], ["C", 0.8333, 0.5, 0.1269], ["C", 0.0, 0.8333, 0.1269], ["C", 0.0, 0.3333, 0.1269], ["Si", 0.1667, 0.6667, 0.1692], ["Si", 0.3333, 0.0, 0.1692], ["Si", 0.1667, 0.1667, 0.1692], ["Si", 0.3333, 0.5, 0.1692], ["Si", 0.5, 0.8333, 0.1692], ["Si", 0.5, 0.3333, 0.1692], ["Si", 0.6667, 0.6667, 0.1692], ["Si", 0.8333, 0.0, 0.1692], ["Si", 0.6667, 0.1667, 0.1692], ["Si", 0.8333, 0.5, 0.1692], ["Si", 0.0, 0.8333, 0.1692], ["Si", 0.0, 0.3333, 0.1692], ["C", 1.0, 0.5, 0.1832], ["C", 0.1667, 0.8333, 0.1832], ["C", 0.0, 0.0, 0.1832], ["C", 0.1667, 0.3333, 0.1832], ["C", 0.3333, 0.6667, 0.1832], ["C", 0.3333, 0.1667, 0.1832], ["C", 0.5, 0.5, 0.1832], ["C", 0.6667, 0.8333, 0.1832], ["C", 0.5, 1.0, 0.1832], ["C", 0.6667, 0.3333, 0.1832], ["C", 0.8333, 0.6667, 0.1832], ["C", 0.8333, 0.1667, 0.1832], ["Si", 1.0, 0.5, 0.2256], ["Si", 0.1667, 0.8333, 0.2256], ["Si", 0.0, 0.0, 0.2256], ["Si", 0.1667, 0.3333, 0.2256], ["Si", 0.3333, 0.6667, 0.2256], ["Si", 0.3333, 0.1667, 0.2256], ["Si", 0.5, 0.5, 0.2256], ["Si", 0.6667, 0.8333, 0.2256], ["Si", 0.5, 1.0, 0.2256], ["Si", 0.6667, 0.3333, 0.2256], ["Si", 0.8333, 0.6667, 0.2256], ["Si", 0.8333, 0.1667, 0.2256], ["C", 0.1667, 0.6667, 0.2397], ["C", 0.3333, 0.0, 0.2397], ["C", 0.1667, 0.1667, 0.2397], ["C", 0.3333, 0.5, 0.2397], ["C", 0.5, 0.8333, 0.2397], ["C", 0.5, 0.3333, 0.2397], ["C", 0.6667, 0.6667, 0.2397], ["C", 0.8333, 0.0, 0.2397], ["C", 0.6667, 0.1667, 0.2397], ["C", 0.8333, 0.5, 0.2397], ["C", 0.0, 0.8333, 0.2397], ["C", 0.0, 0.3333, 0.2397], ["H", 0.1667, 0.6667, 0.2637], ["H", 0.3333, 0.0, 0.2637], ["H", 0.1667, 0.1667, 0.2637], ["H", 0.3333, 0.5, 0.2637], ["H", 0.5, 0.8333, 0.2637], ["H", 0.5, 0.3333, 0.2637], ["H", 0.6667, 0.6667, 0.2637], ["H", 0.8333, 0.0, 0.2637], ["H", 0.6667, 0.1667, 0.2637], ["H", 0.8333, 0.5, 0.2637], ["H", 0.0, 0.8333, 0.2637], ["H", 0.0, 0.3333, 0.2637], ["O", 0.2079, 0.8472, 0.6516], ["Lu", 0.165, 0.6428, 0.6783], ["O", 0.1469, 0.1329, 0.9127], ["O", 0.6435, 0.0346, 0.8066], ["O", 0.8301, 0.1634, 0.9632], ["O", 0.9173, 0.3622, 0.8606], ["Al", 0.7289, 0.7581, 0.7427], ["O", 0.4536, 0.3528, 0.9069], ["O", 0.6746, 0.0766, 0.868], ["O", 0.9953, 0.0223, 0.9638], ["Al", 0.3436, 0.1739, 0.8057], ["O", 0.377, 0.9311, 0.8591], ["Al", 0.8182, 0.4531, 0.8376], ["O", 0.4878, 0.152, 0.6933], ["O", 0.3622, 0.6876, 0.7972], ["Al", 0.1059, 0.3555, 0.7287], ["Al", 0.6521, 0.1657, 0.6728], ["O", 0.6651, 0.8238, 0.6532], ["Al", 0.3352, 0.6688, 0.8924], ["Al", 0.508, 0.007, 0.8914], ["Al", 0.3244, 0.18, 0.9245], ["O", 0.4914, 0.0243, 0.6495], ["O", 0.5258, 0.5151, 0.8559], ["O", 0.0384, 0.194, 0.7058], ["O", 0.7067, 0.4121, 0.7477], ["O", 0.9899, 0.5102, 0.6516], ["O", 0.1741, 0.321, 0.6515], ["O", 0.9642, 0.6208, 0.8577], ["O", 0.1789, 0.0102, 0.6933], ["Al", 0.0374, 0.8614, 0.7123], ["O", 0.7602, 0.564, 0.8176], ["O", 0.1875, 0.8377, 0.9627], ["O", 0.6425, 0.3267, 0.6501], ["O", 0.1621, 0.637, 0.9151], ["Lu", 0.435, 0.894, 0.8169], ["O", 0.4212, 0.8425, 0.9127], ["Al", 0.2914, 0.0293, 0.867], ["Al", 0.2898, 0.9611, 0.7586], ["Al", 0.0172, 0.1606, 0.9371], ["O", 0.857, 0.8378, 0.7129], ["O", 0.3418, 0.174, 0.9625], ["O", 0.671, 0.6128, 0.7695], ["Al", 0.2916, 0.7883, 0.9419], ["O", 0.1781, 0.3539, 0.8295], ["Al", 0.8, 0.3257, 0.7344], ["O", 0.6378, 0.0237, 0.6999], ["O", 0.8381, 0.8802, 0.7725], ["O", 0.3677, 0.1961, 0.8463], ["Al", 0.9636, 0.7832, 0.8508], ["Al", 0.766, 0.7257, 0.8017], ["O", 0.6885, 0.1539, 0.7518], ["Al", 0.486, 0.5184, 0.925], ["Lu", 0.3679, 0.5566, 0.8319], ["Al", 0.1132, 0.2711, 0.7941], ["O", 0.004, 0.4916, 0.9634], ["O", 0.8712, 0.9942, 0.9149], ["Al", 0.7563, 0.2675, 0.885], ["O", 0.3364, 0.3057, 0.6972], ["Al", 0.0251, 0.5365, 0.8853], ["O", 0.9691, 0.3711, 0.7465], ["O", 0.6028, 0.4833, 0.6976], ["Al", 0.484, 0.3343, 0.6714], ["Lu", 0.8173, 0.5305, 0.683], ["O", 0.669, 0.7753, 0.8266], ["Al", 0.6374, 0.7041, 0.8665], ["Al", 0.7533, 0.8311, 0.9321], ["Al", 0.6786, 0.4436, 0.7857], ["Lu", 0.3592, 0.6581, 0.7498], ["Al", 0.0236, 0.9485, 0.7819], ["O", 0.0494, 0.3255, 0.9099], ["O", 0.1608, 0.1277, 0.7931], ["O", 0.5059, 0.0039, 0.9647], ["Lu", 0.7894, 0.0156, 0.8367], ["O", 0.6419, 0.1604, 0.9145], ["O", 0.4905, 0.4778, 0.6476], ["O", 0.5564, 0.713, 0.7274], ["O", 0.8227, 0.6666, 0.6501], ["Lu", 0.8274, 0.0118, 0.6841], ["O", 0.923, 0.1776, 0.799], ["Al", 0.072, 0.3267, 0.8655], ["O", 0.5037, 0.5005, 0.9625], ["O", 0.9639, 0.8318, 0.8133], ["O", 0.3475, 0.6618, 0.652], ["O", 0.7721, 0.3478, 0.8033], ["O", 0.104, 0.9011, 0.752], ["O", 0.2276, 0.5366, 0.7123], ["O", 0.7957, 0.1512, 0.6511], ["O", 0.216, 0.3792, 0.7622], ["O", 0.3778, 0.8723, 0.7419], ["O", 0.3739, 0.075, 0.9021], ["O", 0.1909, 0.5398, 0.8666], ["Lu", 0.511, 0.6361, 0.6794], ["O", 0.0055, 0.0336, 0.6529], ["Al", 0.5059, 0.3516, 0.8683], ["O", 0.3032, 0.6522, 0.9637], ["Al", 0.001, 0.0122, 0.8867], ["O", 0.3354, 0.5346, 0.9164], ["O", 0.4765, 0.7291, 0.8651], ["O", 0.1051, 0.9359, 0.8689], ["O", 0.3377, 0.1735, 0.6485], ["O", 0.3183, 0.9942, 0.7982], ["Al", 0.8506, 0.4921, 0.9466], ["Al", 0.77, 0.1913, 0.7876], ["Al", 0.6658, 0.1548, 0.9518], ["O", 0.1477, 0.328, 0.9621], ["O", 0.7806, 0.3184, 0.6962], ["O", 0.6683, 0.3478, 0.8635], ["O", 0.6669, 0.8295, 0.9637], ["O", 0.9895, 0.1341, 0.8617], ["O", 0.0219, 0.6929, 0.7038], ["Al", 0.1631, 0.476, 0.9376], ["O", 0.4816, 0.333, 0.7896], ["O", 0.6384, 0.6801, 0.9091], ["Lu", 0.4736, 0.3426, 0.7364], ["O", 0.8351, 0.6402, 0.961], ["Al", 0.3287, 0.024, 0.6699], ["Al", 0.5322, 0.0572, 0.7273], ["Al", 0.1638, 0.1864, 0.6784], ["O", 0.8631, 0.4485, 0.9093], ["O", 0.8393, 0.8238, 0.8695], ["O", 0.6957, 0.3321, 0.9639], ["O", 0.4196, 0.1275, 0.7461]]}, "definitions": "The barrier for holes is the channel's valence edge less the insulator's, and that for electrons is the insulator's conduction edge less the channel's. By our own rule, the glass's valence edge passes over one filled level for every 20 anions, which in oxides usually puts it 0.2 to 0.7 eV under the highest, and with nitrogen can put it further. Its conduction edge passes over up to as many empty levels that are spread over fewer than ten atoms.", "run_times": ["r²SCAN and HSE06 on the channel's crystal (8 atoms): 8 s on 16 vCPUs (Intel Xeon).", "melt, quench and vibrations of the glass with PET-MAD, 6 runs (115 atoms): 2,633 to 2,758 s each on 4 vCPUs (AMD EPYC).", "r²SCAN relaxation of the glass in the DFT code, 6 runs (115 atoms): 88 to 269 s each on 16 vCPUs (AMD EPYC).", "levels of the glass in the DFT code, once with HSE06 and twice with dielectric-dependent PBE0, 6 runs (115 atoms): 212 to 676 s each on 16 vCPUs (AMD EPYC, Intel Xeon).", "melt and quench of the insulator on the channel with PET-MAD, 10 runs (290 atoms): 1,516 to 2,910 s each on 16 vCPUs (AMD EPYC).", "r²SCAN relaxation of the stack in the DFT code, 10 runs (386 atoms): 184 to 541 s each on 16 vCPUs (Intel Xeon)."]}